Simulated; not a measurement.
{"formula": "CsPb2NpCl8", "space_group": "P-1", "property": "Bader charges", "method": {"name": "r²SCAN+U (U = 1 eV on Np), with Bader's analysis of the density", "program": "our DFT code", "known_error": "In our tests on over 100 crystals, our DFT code's and VASP's mean charges of an element differed by 0.01 e in the median, and by about 0.3 e at most, in perchlorates, where our DFT code's match a calculation with all the electrons."}, "notes": ["A Bader charge is not an oxidation state: in a salt it's usually smaller, and in an alloy it also counts how the atoms share the space.", "Our own script averages the atoms' charges, and gives any maximum of the density on a bond between two like atoms of a non-metal or metalloid to those atoms.", "The values leave out spin–orbit coupling.", "The remaining notes are on the crystal's structure and ground state.", "The ground state's moments on neptunium are the spins alone, without the orbital moments that spin–orbit coupling brings. The real moments on neptunium, and their order, may be quite different, or they may vanish.", "With spin–orbit coupling a gap in r²SCAN+U is usually too narrow, so it needn't be nearer the real one than the gap without.", "r²SCAN+U can choose the wrong magnetic order, or give one to a crystal that really has none."], "caution": "The crystal's structure or ground state is in some doubt; see the notes after the results.", "values": {"mean_charges_e": {"Cs": 0.88, "Pb": 1.35, "Np": 2.13, "Cl": -0.71}, "mean_basin_volumes_Å3": {"Cs": 37.6, "Pb": 26.7, "Np": 21.4, "Cl": 34.9}}, "structure": {"cell": {"a": 6.689, "b": 6.658, "c": 9.362, "alpha": 84.56, "beta": 84.5, "gamma": 89.27}, "sites": [["Cs", "1a", 0, 0, 0], ["Pb", "2i", 0.5059, 0.5121, 0.2453], ["Np", "1b", 0, 0, 0.5], ["Cl", "2i", 0.2496, 0.8456, 0.7], ["Cl", "2i", 0.265, 0.8701, 0.2853], ["Cl", "2i", 0.245, 0.3418, 0.4834], ["Cl", "2i", 0.2543, 0.4234, 0.0523]], "relaxed_in": "r²SCAN+U (U = 1 eV on Np)", "starting_structure": "a calculated one from the Alexandria database"}, "ground_state": {"method": "r²SCAN+U", "program": "our DFT code", "energy_above_hull_meV_per_atom": 81, "magnetic_order": "ferromagnetic", "kind_of_order_is_decided_in_this_method": false}, "notes_on_the_results": {"notes": ["The basins leave out 5% of the cell, where the density is under 0.001 electrons per bohr³.", "The remaining notes are on the crystal's structure and ground state.", "The magnetic order is undecided, since the lowest states are too close to rank with confidence.", "The gap depends on the order: in r²SCAN+U and on the same k-points, another state, with opposed spins and no net moment, has a gap that is 0.06 eV wider."]}, "run_times": {"this_property": ["Our DFT code, r²SCAN+U single point with Bader charges (12 atoms, 96 k-points, spin-polarised): 31 s on 16 vCPUs (AMD EPYC)."]}}